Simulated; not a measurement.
{"formula": "TlAgTeBr6", "space_group": "P312", "property": "band gap", "method": {"name": "HSE06, without phonons or spin–orbit coupling, but for the values that name the coupling", "program": "dft", "known_error": "In our tests on ten halides of Tl or Pb, HSE06 without spin–orbit coupling missed the measured gap by 0.3 eV on average, either way."}, "notes": ["HSE06's band edges were sought on its k-mesh, at points where the ground state's bands lie at or near their edges, and where its own levels pointed to a narrower gap. So a place that symmetry doesn't fix is usually taken from those bands, and is only rough.", "The change that spin–orbit coupling makes to the gap is from HSE06 made self-consistent with it.", "In our tests on five halides of Tl or Pb, HSE06's gap with the coupling was 0.4 to 1.0 eV narrower than the measured one.", "Coordinates of k are in the reciprocal axes of the conventional cell."], "values": {"band_gap_eV": 2.34, "gap_type": "indirect", "valence_top_at": "near k = (0.67, −0.33, 0.17)", "conduction_bottom_at": "near k = (0.14, 0.14, 0.35)", "least_direct_gap_eV": 2.55, "least_direct_gap_at": "K", "band_gap_with_spin_orbit_eV": 1.97, "least_direct_gap_with_spin_orbit_eV": 2.24}, "structure": {"cell": {"a": 7.208, "c": 6.873}, "sites": [["Tl", "1a", 0, 0, 0], ["Ag", "1d", "1/3", "2/3", 0.5], ["Te", "1f", "2/3", "1/3", 0.5], ["Br", "6l", 0.3733, 0.0128, 0.7309]], "relaxed_in": "r²SCAN+rVV10", "starting_structure": "a calculated one from the Alexandria database"}, "ground_state": {"method": "r²SCAN+rVV10", "program": "dft", "energy_above_hull_meV_per_atom": 51, "band_gap_eV": 1.7, "band_gap_with_spin_orbit_eV": 1.37, "magnetic_order": "none"}, "run_times": {"this_property": ["HSE06 single point with band energies, 2 runs (9 atoms): 48 s (3×3×3 k-mesh, bands at 4 k-points) and 74 s (4×4×4 k-mesh, bands at 5 k-points) on 16 vCPUs (Intel Xeon).", "HSE06+SOC single point with band energies (9 atoms, 3×3×3 k-mesh, bands at 4 k-points): 5.0 min on 16 vCPUs (Intel Xeon).", "Together these used 1.9 vCPU-hours."]}}